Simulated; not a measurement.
{"formula": "NiIr2F8", "space_group": "C2/m", "property": "Bader charges", "method": {"name": "r²SCAN+U (U = 2.4 eV on Ni), with Bader's analysis of the density", "program": "our DFT code", "known_error": "In our tests on over 100 crystals, our DFT code's and VASP's mean charges of an element differed by 0.01 e in the median, and by about 0.3 e at most, in perchlorates, where our DFT code's match a calculation with all the electrons."}, "notes": ["Sites are numbered by element in the order of the structure's list, and are given only where an element's atoms differ by 0.05 e or more.", "A Bader charge is not an oxidation state: in a salt it's usually smaller, and in an alloy it also counts how the atoms share the space.", "Our own script averages the atoms' charges, and gives any maximum of the density on a bond between two like atoms of a non-metal or metalloid to those atoms.", "The values leave out spin–orbit coupling.", "The remaining notes are on the crystal's structure and ground state.", "The magnetic orders were compared without spin–orbit coupling, which is strong on Ir, and can change which is lowest.", "r²SCAN+U can choose the wrong magnetic order, or give one to a crystal that really has none."], "caution": "The crystal's structure or ground state is in some doubt; see the notes after the results.", "structure": {"cell": {"a": 9.468, "b": 7.189, "c": 3.975, "beta": 107.47}, "sites": [["Ni", "2a", 0, 0, 0], ["Ir", "4i", 0.3698, 0, 0.868], ["F", "4i", 0.137, 0, 0.6948], ["F", "4i", 0.3573, 0, 0.3629], ["F", "8j", 0.1377, 0.2296, 0.1687]], "relaxed_in": "r²SCAN+U (U = 2.4 eV on Ni)", "starting_structure": "a calculated one from the Alexandria database"}, "values": {"mean_charges_e": {"Ni": 1.56, "Ir": 1.75, "F": -0.63}, "charges_of_unlike_sites_e": {"F1": -0.67, "F2": -0.6, "F3": -0.63}, "mean_basin_volumes_Å3": {"Ni": 9.2, "Ir": 13.1, "F": 11.7}}, "ground_state": {"method": "r²SCAN+U", "program": "our DFT code", "energy_above_hull_meV_per_atom": 181, "magnetic_order": "antiferromagnetic"}, "notes_on_the_results": {"notes": ["The remaining notes are on the crystal's structure and ground state.", "Against the structure on which the magnetic orders were first compared, the lowest one's relaxation shifts atoms by up to 0.04 Å.", "The crystal has moments on Ir, which has no U, and in our tests on such compounds the gap in r²SCAN+U was typically a third of HSE06's."]}, "run_times": {"this_property": ["Our DFT code, r²SCAN+U single point with Bader charges (22 atoms, 160 k-points, spin-polarised): 39 s on 16 vCPUs (AMD EPYC)."]}}